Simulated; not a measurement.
{"solid": "Rh2Al5", "about": "A crystal that was tested as a rival to conductors in their atomic layer deposition. It may be unstable, or no solid at these temperatures. It was relaxed from a database's structure, with no shaking. No other forms were searched, so this needn't be the lowest or the usual one.", "method": "Plane-wave PAW DFT, with no Hubbard U or spin–orbit coupling. rev-vdW-DF2 made the structures, and the other functionals are single points on those. Each energy had a search for lower electronic states, and is extrapolated to no smearing. optB88-vdW is close kin to rev-vdW-DF2, so their agreement shows little, and RPBE has no dispersion, which leaves layered and molecular crystals strained or unbound. Every functional's thermal terms come from rev-vdW-DF2's harmonic phonons (by phonopy), at a fixed volume, with no electronic, magnetic or configurational entropy. Melting, sublimation and other changes of phase are ignored.", "lab_check": "Against 26 measured enthalpies of formation of silicides and aluminides, the mean absolute error was 0.032 eV an atom (5.9% of the mean size) in rev-vdW-DF2, 0.046 (8.6%) in r²SCAN+rVV10, 0.049 (9.1%) in optB88-vdW and 0.026 (4.8%) in RPBE. In rev-vdW-DF2, 226 differences between them of over 0.1 eV an atom (0.29 on average) were 15% off, and 100% had the right sign. So rev-vdW-DF2 met our pass mark (0.07 eV an atom and 15%, with differences under 50% off and 85% right in sign). Other solids weren't checked.", "formation_in_eV_an_atom": {"from": "solid Rh and solid Al", "static_energy": {"rev-vdW-DF2": -0.731, "r²SCAN+rVV10": -0.783, "optB88-vdW": -0.749, "RPBE": -0.729}, "agreement_on_that": "The methods agree on the sign, and range over 0.05 eV an atom, or 7% of their mean.", "enthalpy_at_298_K": {"rev-vdW-DF2": -0.728, "r²SCAN+rVV10": -0.78, "optB88-vdW": -0.746, "RPBE": -0.726}, "free_energy_at_200_°C": {"rev-vdW-DF2": -0.715, "r²SCAN+rVV10": -0.767, "optB88-vdW": -0.733, "RPBE": -0.712}, "free_energy_at_300_°C": {"rev-vdW-DF2": -0.712, "r²SCAN+rVV10": -0.764, "optB88-vdW": -0.73, "RPBE": -0.709}, "free_energy_at_400_°C": {"rev-vdW-DF2": -0.709, "r²SCAN+rVV10": -0.761, "optB88-vdW": -0.727, "RPBE": -0.706}}, "in_rev-vdW-DF2": {"space_group": "P6_3/mmc (194)", "volume_in_Å³_an_atom": 15.3, "shortest_distances_in_Å": {"Al–Al": 2.685, "Al–Rh": 2.451, "Rh–Rh": 3.09}, "structure": {"cell": {"a_Å": 7.928, "b_Å": 7.928, "c_Å": 7.87, "alpha": 90.0, "beta": 90.0, "gamma": 120.0}, "fractional_positions": "Al 0.0000 0.0000 0.5000; Al 0.0000 0.0000 0.0000; Al 0.4712 0.9423 0.7500; Al 0.5288 0.4712 0.2500; Al 0.9423 0.4712 0.2500; Al 0.0577 0.5288 0.7500; Al 0.4712 0.5288 0.7500; Al 0.5288 0.0577 0.2500; Al 0.1926 0.3852 0.4416; Al 0.8074 0.1926 0.9416; Al 0.3852 0.1926 0.9416; Al 0.6148 0.8074 0.4416; Al 0.1926 0.8074 0.4416; Al 0.8074 0.6148 0.5584; Al 0.8074 0.1926 0.5584; Al 0.8074 0.6148 0.9416; Al 0.3852 0.1926 0.5584; Al 0.6148 0.8074 0.0584; Al 0.1926 0.3852 0.0584; Al 0.1926 0.8074 0.0584; Rh 0.3333 0.6667 0.2500; Rh 0.6667 0.3333 0.7500; Rh 0.1299 0.2598 0.7500; Rh 0.8701 0.1299 0.2500; Rh 0.2598 0.1299 0.2500; Rh 0.7402 0.8701 0.7500; Rh 0.1299 0.8701 0.7500; Rh 0.8701 0.7402 0.2500"}, "phonons": {"atoms_in_the_supercell": 84, "highest_in_cm⁻¹_with_no_LO–TO_splitting": 436, "zero_point_energy_in_eV_an_atom": 0.043, "entropy_at_298_K_in_J/K_a_mole_of_formula_units": 184.1}}, "run_times": ["rev-vdW-DF2 relaxation of a crystal (28 atoms): 14 s on 16 vCPUs (AMD EPYC).", "rev-vdW-DF2 single point, with a search for lower electronic states (28 atoms): 26 s on 16 vCPUs (AMD EPYC).", "r²SCAN+rVV10 single point, with a search for lower electronic states (28 atoms): 42 s on 16 vCPUs (AMD EPYC).", "optB88-vdW single point, with a search for lower electronic states (28 atoms): 22 s on 16 vCPUs (AMD EPYC).", "RPBE single point, with a search for lower electronic states (28 atoms): 20 s on 16 vCPUs (AMD EPYC).", "rev-vdW-DF2 forces for phonopy's finite displacements, in the DFT code (84 atoms): 128 s on 16 vCPUs (AMD EPYC)."]}